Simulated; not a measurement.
{"material": "amorphous Si₁₈Sb₅Te₅₁.₆Se₂₅.₄", "family": "chalcogenide glasses", "design": {"Ge": 0, "As": 0, "Sb": 5, "Si": 18, "Ga": 0, "chalcogens": {"Te": 67, "Se": 33}}, "nominal_atomic_percent": {"Si": 18, "Sb": 5, "Te": 51.59, "Se": 25.41}, "method": "One small cell of this glass, which a learned potential quenched from the melt. r²SCAN-D3 in the DFT code relaxed the atoms without spin, in a cell whose volume the potential had set, and HSE06 was run on the result. A gap lies between a cell's highest filled and lowest empty levels at Γ. The gap without tail states leaves about four orbitals per hundred atoms out of each band. The formation energy is from the elements' crystals, with no correction. The quench is many orders of magnitude faster than any real melt's, and the glass has no hydrogen or pores, so a deposited film may be denser or lighter. This composition may crystallise or unmix when it is really melted. In tests r²SCAN-D3 lowered the potential's resting cells by 20 to 75 meV/atom, so the potential's structures are approximate. No glass with Sb and without Ge was compared with measurements. In such selenides this potential has given Sb four Se at 2.72 Å, where measured Ge–Ga–Sb–Se glasses have three at 2.58 Å, so this network may be its artefact.", "check_against_measurements": "None of these values has been checked against measurements.", "atoms_in_the_cell": {"Sb": 4, "Se": 21, "Si": 15, "Te": 42}, "shows_crystalline_order": false, "formation_energy_ev_per_atom": -0.101, "r2scan_gap_ev": 0.664, "r2scan_gap_without_tail_states_ev": 1.319, "hse06_gap_ev": 1.041, "hse06_gap_without_tail_states_ev": 1.743, "relaxation": {"converged": true, "steps": 23, "energy_change_ev": -2.271, "largest_force_left_ev_per_angstrom": 0.047}, "structure_from_the_learned_potential": {"cubic_cell_side_angstrom": 14.258, "positions_angstrom": {"Sb": [[12.401, 10.361, 3.898], [13.88, 3.916, 11.973], [14.206, 7.869, 13.049], [1.371, 2.09, 9.171]], "Se": [[3.915, 13.647, 5.164], [11.376, 10.092, 6.328], [2.854, 11.117, 2.551], [2.386, 4.067, 7.752], [1.816, 8.132, 0.605], [13.803, 13.765, 10.573], [3.321, 5.083, 13.261], [6.599, 11.968, 2.633], [0.88, 0.739, 6.96], [10.168, 11.224, 2.794], [0.072, 4.785, 0.974], [13.324, 3.297, 9.47], [12.6, 9.643, 0.016], [4.888, 9.947, 5.487], [5.78, 4.289, 9.18], [4.396, 11.55, 13.775], [8.013, 8.825, 4.646], [5.514, 8.548, 1.602], [5.729, 11.02, 10.296], [1.463, 1.948, 12.588], [5.174, 8.128, 12.199]], "Si": [[11.828, 8.146, 7.406], [2.075, 5.897, 0.721], [4.415, 3.09, 7.767], [2.86, 13.89, 7.203], [4.927, 10.765, 1.614], [5.702, 6.232, 7.979], [13.603, 11.154, 12.916], [1.174, 3.863, 2.787], [14.053, 0.431, 12.644], [5.497, 8.759, 10.025], [7.704, 8.799, 0.911], [9.208, 9.168, 2.737], [3.353, 11.457, 4.746], [6.815, 10.801, 4.608], [5.819, 10.314, 12.484]], "Te": [[11.521, 5.684, 12.82], [10.407, 3.605, 1.872], [3.735, 7.764, 8.515], [1.763, 1.432, 2.451], [1.289, 10.74, 6.022], [4.683, 1.262, 13.392], [6.037, 5.784, 5.526], [11.2, 13.775, 7.649], [7.505, 7.743, 8.896], [11.946, 1.623, 13.373], [13.954, 4.148, 4.816], [11.905, 12.187, 11.349], [9.659, 2.818, 9.959], [0.151, 6.876, 4.907], [4.542, 0.75, 8.765], [4.517, 1.625, 1.851], [10.387, 6.105, 6.991], [1.016, 9.952, 11.468], [8.135, 10.611, 13.457], [7.759, 2.789, 1.896], [11.157, 7.516, 2.561], [8.884, 2.481, 5.969], [8.207, 0.269, 4.422], [14.228, 7.338, 7.607], [11.306, 8.735, 9.84], [11.553, 2.008, 6.562], [6.585, 5.297, 1.59], [8.311, 3.158, 12.336], [11.881, 0.661, 3.134], [7.821, 12.449, 6.22], [10.769, 6.039, 10.175], [8.333, 6.571, 14.13], [9.324, 0.065, 9.589], [10.013, 5.46, 4.015], [13.439, 13.002, 4.392], [1.825, 5.786, 11.308], [10.919, 13.82, 0.787], [2.376, 11.69, 8.347], [0.53, 12.919, 0.037], [3.219, 5.339, 2.875], [7.272, 0.627, 12.686], [5.318, 3.1, 5.408]]}}, "structure_relaxed_by_dft": {"cubic_cell_side_angstrom": 14.258, "positions_angstrom": {"Sb": [[12.442, 10.331, 4.515], [14.157, 3.526, 11.7], [14.052, 7.782, 12.505], [1.769, 2.496, 8.716]], "Se": [[3.679, 13.475, 4.691], [11.281, 10.011, 6.91], [2.859, 10.409, 2.81], [2.627, 4.47, 7.219], [1.944, 8.262, 13.914], [13.148, 13.816, 10.913], [3.504, 4.897, 13.153], [6.485, 11.846, 2.726], [1.153, 1.144, 6.556], [10.479, 11.238, 3.009], [0.099, 5.074, 0.541], [13.639, 3.375, 9.147], [12.462, 9.24, 14.044], [5.034, 10.031, 5.868], [6.067, 4.699, 8.751], [4.425, 11.308, 14.023], [8.122, 9.01, 4.884], [5.769, 8.335, 1.706], [5.752, 11.25, 10.677], [1.571, 1.442, 12.095], [5.572, 8.101, 12.22]], "Si": [[11.701, 7.929, 7.754], [2.148, 6.113, 0.274], [4.703, 3.558, 7.254], [3.035, 14.184, 6.781], [4.932, 10.454, 1.809], [5.63, 6.763, 7.843], [13.239, 11.033, 12.877], [1.134, 4.179, 2.428], [14.104, 0.208, 12.889], [5.559, 9.02, 10.133], [7.978, 8.724, 1.117], [9.345, 9.261, 2.999], [3.359, 11.226, 4.897], [6.853, 10.925, 4.798], [6.011, 10.275, 12.732]], "Te": [[11.045, 4.479, 11.937], [10.771, 3.804, 2.425], [3.646, 7.997, 8.852], [1.813, 1.728, 2.346], [1.449, 10.696, 6.457], [4.618, 1.152, 13.188], [5.242, 6.592, 5.358], [11.296, 13.66, 7.705], [7.431, 8.404, 8.564], [12.586, 1.805, 14.161], [13.786, 4.361, 4.388], [11.316, 12.356, 11.914], [8.321, 1.975, 9.798], [0.376, 6.986, 5.044], [4.956, 1.124, 7.977], [4.45, 1.86, 1.646], [10.168, 5.86, 7.442], [0.263, 10.055, 10.895], [8.352, 10.526, 13.638], [8.396, 2.626, 1.599], [11.202, 7.573, 3.223], [8.633, 2.486, 6.044], [7.825, 0.616, 4.202], [14.083, 7.105, 7.69], [11.36, 8.386, 10.243], [11.275, 1.994, 6.988], [6.715, 4.828, 1.127], [8.754, 2.25, 12.544], [11.851, 0.547, 3.761], [7.678, 12.808, 6.185], [9.586, 6.164, 10.405], [8.664, 6.516, 0.081], [9.041, 13.664, 9.466], [9.686, 5.514, 4.305], [13.625, 12.915, 4.668], [2.088, 5.246, 11.066], [11.117, 14.134, 1.169], [2.745, 12.214, 8.352], [0.479, 12.498, 0.049], [3.05, 5.8, 2.589], [7.095, 0.085, 13.385], [5.687, 3.864, 4.965]]}}, "run_times": ["a learned potential's quench at 0.5 K/ps in LAMMPS, 4 melts to a run, 4 runs (399 to 401 atoms): 5,230 to 6,349 s each on 4 vCPUs (AMD EPYC).", "a learned potential's quench of 6 small cells in LAMMPS (79 atoms): 232 s on 4 vCPUs (AMD EPYC).", "r²SCAN-D3 relaxation, 6 runs (79 to 82 atoms): 244 to 588 s each on 16 vCPUs (AMD EPYC).", "r²SCAN-D3 single point, 6 runs (79 to 82 atoms): 10 to 18 s each on 16 vCPUs (AMD EPYC).", "HSE06 single point, 6 runs (79 to 82 atoms): 28 to 52 s each on 16 vCPUs (AMD EPYC)."]}